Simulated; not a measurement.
{"formula": "CeS2Br2", "space_group": "C2/m", "property": "refractive index and optical absorption", "method": {"name": "r²SCAN+rVV10 by independent particles, moved to HSE06's gap, without excitons, local fields, phonons or spin–orbit coupling", "program": "dft", "known_error": "In our tests on 54 crystals with direct gaps over 1.2 eV, it missed the refractive index measured below the gap by 3% on average, while Abbe numbers were about a quarter too high, and absorption near the edge was often only half the measured."}, "notes": ["The onsets share the error of HSE06's gap. In our three tests on gaps that end in an empty f level, HSE06 without spin–orbit coupling lay 0 to 1.1 eV above the measured optical gap.", "Coordinates of k are in the reciprocal axes of the conventional cell.", "The remaining notes are on the crystal's structure and ground state.", "r²SCAN leaves the 4f electron of trivalent Ce at the Fermi level, which can make an insulator a metal. A partly filled 4f shell has several states in r²SCAN, and a calculation can end in one that is up to 0.1 eV per atom above the lowest."], "caution": "Some of these results are doubtful; see the notes after them.", "structure": {"cell": {"a": 7.107, "b": 12.938, "c": 7.022, "beta": 112.02}, "sites": [["Ce", "4g", 0, 0.1474, 0], ["S", "4i", 0.1348, 0, 0.313], ["S", "4i", 0.3085, 0, 0.1382], ["Br", "8j", 0.2647, 0.3033, 0.2532]], "relaxed_in": "r²SCAN+rVV10", "starting_structure": "a calculated one from the Alexandria database"}, "values": {"refractive_index_at_long_wavelengths": 2.31, "electronic_permittivity": 5.34, "refractive_index_at_589_nm": 3.07, "refractive_index_at_589_nm_by_polarisation": {"nearly perpendicular to the ab plane": 2.41, "at 8° from a": 2.71, "along b": 4.07}, "birefringence_at_long_wavelengths": 0.208, "birefringence_at_589_nm": 1.664, "abbe_number": null, "onset_of_direct_absorption_at_1_per_μm_eV": 1.85, "onset_above_band_gap_eV": 0.15, "onset_of_direct_absorption_at_10_per_μm_eV": 2.08, "direct_absorption_at_589_nm_per_μm": 13, "efficiency_of_an_ideal_solar_cell_0.5_μm_thick_by_direct_absorption_percent": 23.8}, "ground_state": {"method": "r²SCAN+rVV10", "program": "dft", "energy_above_hull_meV_per_atom": 51, "magnetic_order": "none"}, "notes_on_the_results": {"notes": ["Every transition is moved up by 0.97 eV, which makes the least direct gap 1.73 eV, as in HSE06. The band gap in HSE06 is 1.70 eV, and without phonons nothing is absorbed between the two.", "The transition across r²SCAN+rVV10's least direct gap, at the zone-boundary point k = (0.5, 0.5, −0.5), is forbidden or nearly so: its Kane energy 2|p|²/m is under 0.01 eV. No transition at that point up to 3.0 eV higher has a mean Kane energy of 1 eV.", "Some polarisation reaches 1 per μm at 1.83 eV, and at 1.98 eV all of them do, a spread of 0.15 eV. The first polarisation lies along b and the last at 28° from a, 90° apart.", "Up to 9 eV, the mean ε₂, smoothed by 0.1 eV, has 6 peaks, of which the lowest in energy and the most prominent are 4.2 at 2.2 eV, 3.1 at 3.1 eV, 3.1 at 3.6 eV and 5.9 at 8.6 eV.", "Light of 589 nm lies above the direct gap, so the index there is the real part of a complex one, which we haven't tested and which can change fast with the wavelength. The mean index doesn't rise from 656 nm to 486, where it is 2.81 and 2.18, so it has no Abbe number.", "The mean indices, the absorption, its onsets and the efficiency are from n and k averaged over the three principal polarisations, whose permittivities are the eigenvalues of the complex tensor. The electronic permittivity is the mean of those eigenvalues in the static limit, and so needn't be the mean index squared. At 589 nm the three polarisations have indices of 2.47, 2.65 and 4.07, and coefficients 4πk/λ of 6.1, 6.7 and 25 per μm. The principal polarisations aren't all linear here, so their indices differ from those of linear ones, which give the birefringence. The onsets that are given for single polarisations are for linear ones, which needn't be these. Where the polarisations differ much, a real film or powder can be far from their mean, depending on its grains' size and orientation.", "Sunlight (AM1.5G) offers 22.4 mA/cm² above the band gap of 1.70 eV, of which a film 500 nm thick on a mirror, with no reflection at its front, absorbs 18.5. With only the radiative loss of a perfect absorber with that gap, a film's efficiency would be 23.8%. That is as uncertain as the absorption near the edge.", "The shift exceeds the gap that it corrects, so the strength of the absorption near the edge is uncertain. Local fields would lower the index and the absorption most for light polarised perpendicular to its layers. In our tests on four layered semiconductors, that index less the one within the layers was 0.2 to 0.6 too high, so a large birefringence may be half the real one, and a small one many times too small or of the wrong sign. r²SCAN+rVV10 misplaces the f levels of Ce, so the transitions from or to them are unreliable.", "Spin–orbit coupling, which is left out, narrows the band gap by 0.08 eV, and may move the onsets by as much.", "The remaining notes are on the crystal's structure and ground state.", "The crystal's relaxation moved far from the starting structure.", "At its size, the gap in r²SCAN+rVV10 is typically 20 to 40% too narrow, by our tests, and can be under half the real one.", "Its Ce comes out tetravalent, with no moment, which is doubtful in a compound without N, O, F or Cl: in our tests Ce was trivalent in all 30 such compounds that had a gap and a measured structure, though most of their formulas ask for that. So the real crystal, if it exists, may have moments on Ce, and then a narrower gap or none, whatever the method's usual error."]}, "run_times": {"this_property": ["HSE06 single point with band energies (10 atoms, 60 k-points, bands at 5 k-points): 2.5 min on 16 vCPUs (Intel Xeon).", "r²SCAN+rVV10 single point with independent-particle optics (10 atoms, 5×5×5 k-mesh, 115 bands, k·p interpolation between the k-points): 3.0 min on 4 vCPUs (Intel Xeon).", "r²SCAN+rVV10 single point with independent-particle optics (10 atoms, 5×5×5 k-mesh, 1 k-point for the optics, 41 empty bands): 20 s on 16 vCPUs (AMD EPYC).", "Together these used 57 vCPU-minutes."]}}